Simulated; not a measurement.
{"formula": "Na2HfS3", "space_group": "C2/m", "property": "refractive index and optical absorption", "method": {"name": "r²SCAN by independent particles, moved to HSE06's gap, without excitons, local fields, phonons or spin–orbit coupling", "program": "dft", "known_error": "In our tests on 54 crystals with direct gaps over 1.2 eV, it missed the refractive index measured below the gap by 3% on average, while Abbe numbers were about a quarter too high, and absorption near the edge was often only half the measured."}, "notes": ["The onsets share the error of HSE06's gap. In our tests on 150 semiconductors to which it gave 1 to 4 eV, HSE06 missed the measured gap by 0.3 eV on average, and was up to about 1 eV too narrow in ionic ones.", "Coordinates of k are in the reciprocal axes of the conventional cell.", "The remaining notes are on the crystal's structure and ground state.", "The gap in r²SCAN is typically 20 to 30% too narrow, by our tests."], "structure": {"cell": {"a": 6.617, "b": 11.471, "c": 6.925, "beta": 108.86}, "sites": [["Na", "2a", 0, 0, 0], ["Na", "2d", 0, 0.5, 0.5], ["Na", "4g", 0, 0.3425, 0], ["Hf", "4h", 0, 0.1682, 0.5], ["S", "4i", 0.2119, 0, 0.7204], ["S", "8j", 0.2439, 0.1814, 0.2788]], "relaxed_in": "r²SCAN", "starting_structure": "a calculated one, made by putting other elements into a structure from the Materials Project or the Crystallography Open Database and relaxing it with the learned potential PET-OMat"}, "values": {"refractive_index_at_long_wavelengths": 2.33, "electronic_permittivity": 5.43, "refractive_index_at_589_nm": 2.48, "refractive_index_at_589_nm_by_polarisation": {"perpendicular to the ab plane": 2.37, "along b": 2.52, "along a": 2.54}, "birefringence_at_long_wavelengths": 0.12, "birefringence_at_589_nm": 0.166, "abbe_number": 11, "onset_of_direct_absorption_at_1_per_μm_eV": 3.48, "onset_above_band_gap_eV": 0.46, "onset_of_direct_absorption_at_10_per_μm_eV": 3.61, "direct_absorption_at_589_nm_per_μm": 0, "efficiency_of_an_ideal_solar_cell_0.5_μm_thick_by_direct_absorption_percent": 1.3}, "ground_state": {"method": "r²SCAN", "program": "dft", "energy_above_hull_meV_per_atom": 0, "magnetic_order": "none"}, "notes_on_the_results": {"notes": ["Every transition is moved up by 0.57 eV, which makes the least direct gap 3.17 eV, as in HSE06. The band gap in HSE06 is 3.01 eV, and without phonons nothing is absorbed between the two.", "The transition across r²SCAN's least direct gap, at the zone-boundary point k = (0, 1, 0), is forbidden or nearly so: its Kane energy 2|p|²/m is under 0.01 eV. The first transition at that point whose mean Kane energy is 1 eV or more lies 0.41 eV higher.", "Direct absorption that is under 1 per μm, but can still matter in a thick piece, begins at the least direct gap of 3.17 eV.", "The polarisations' onsets lie close together: their spread, from where one reaches 1 per μm to where all do, is 0.04 eV.", "Up to 10 eV, the mean ε₂, smoothed by 0.1 eV, has peaks of 9.0 at 4.4 eV, 7.4 at 6.8 eV and 6.2 at 8.9 eV.", "Sunlight (AM1.5G) offers 1.8 mA/cm² above the band gap of 3.01 eV, of which a film 500 nm thick on a mirror, with no reflection at its front, absorbs 0.5 by direct transitions. With only the radiative loss of a perfect absorber with that gap, a film's efficiency would be 1.3%."]}, "run_times": {"this_property": ["HSE06 single point with band energies (12 atoms, 36 k-points, bands at 4 k-points): 9 s on 16 vCPUs (AMD EPYC).", "r²SCAN single point with independent-particle optics (12 atoms, 80 k-points, 120 bands, k·p interpolation between the k-points): 1.9 min on 4 vCPUs (Intel Xeon).", "r²SCAN single point with independent-particle optics (12 atoms, 80 k-points, 1 k-point for the optics, 33 empty bands): 30 s on 4 vCPUs (Intel Xeon).", "Together these used 12 vCPU-minutes."]}}